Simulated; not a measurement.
{"formula": "AgAu2Zn", "space_group": "Immm", "property": "Mössbauer parameters", "of": {"nucleus": "197Au"}, "method": {"name": "r²SCAN", "program": "dft", "known_error": "Those of linear gold(I) were 11 to 38% too small, and those of square-planar gold(III) up to 1.9 mm/s off, most of all where the measured one is near zero."}, "notes": ["Spin–orbit coupling is left out, which can move the gradients at and beside Au. In our tests it moved some heavy elements' by next to nothing, and Bi's in Bi₂Se₃ by over half."], "structure": {"cell": {"a": 3.679, "b": 4.312, "c": 8.391}, "sites": [["Ag", "2a", 0, 0, 0], ["Au", "4j", 0.5, 0, 0.2706], ["Zn", "2c", 0.5, 0.5, 0]], "relaxed_in": "r²SCAN", "starting_structure": "a calculated one from the Alexandria database"}, "values": {"sites": {"Au": {"isomer_shift_mm_per_s": null, "quadrupole_splitting_mm_per_s": -0.79, "Vzz_1e21_V_per_m2": -7.03, "asymmetry": 0.59, "Vzz_axis": "along b"}}}, "ground_state": {"method": "r²SCAN", "program": "dft", "energy_above_hull_meV_per_atom": 37, "magnetic_order": "none"}, "notes_on_the_results": {"notes": ["The parameters are for atoms at rest. Velocities are for the γ ray of 77.3 keV. The splitting has the sign of eQVzz, for the ground level's tabulated quadrupole moment Q of +547 mb (Stone, IAEA, INDC(NDS)-0833, 2021).", "At Au the isomer shift comes out as +1.01 mm/s.", "By Löwdin's projections in the DFT code, Au's d orbitals hold 9.78 electrons, and dxy + dx²−y² − (dxz + dyz)/2 − dz² is 0.00, with z along the axis of Vzz. These counts move charge from anions to cations, so they compare only between sites with like neighbours, and to about 0.03 electron. A positive imbalance makes Vzz more positive, but uneven p orbitals, which aren't counted, often outweigh it.", "The isomer shift is against a source in Pt, from the density at the nucleus by a straight line that is fitted to the measured shifts of 12 sites. It misses those by nearly a fifth of their range, so the shift isn't given as a value.", "The remaining notes are on the crystal's structure and ground state.", "The crystal's relaxation began in space group C2/m with 4 atoms in the primitive cell, and ended within 0.03 Å of the higher symmetry of space group Immm.", "The crystal lies 37 meV per atom above another structure of this formula, one built by analogy with a form of CuAgAu₂, in space group P4/mmm."]}, "run_times": {"this_property": ["r²SCAN single point with electric field gradients (4 atoms, 16,000 k-points): 40 s on 16 vCPUs (Intel Xeon).", "r²SCAN single point with electric field gradients on a coarser k-mesh as a check (4 atoms, 6,000 k-points): 90 s on 4 vCPUs (Intel Xeon).", "r²SCAN single point (4 atoms, 3,072 k-points): 55 s on 4 vCPUs (Intel Xeon).", "Together these used 20 vCPU-minutes."]}}